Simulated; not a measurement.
{"formula": "Ti3V2O9", "space_group": "C2/c", "property": "effective masses", "method": {"name": "r²SCAN+U without spin–orbit coupling or phonons, as the bare bands' conductivity masses, averaged over each edge's carriers at 300 K", "program": "The DFT code and BoltzTraP2 26.3.1"}, "notes": ["A carrier's mass is the harmonic mean over directions.", "The distance to the next band is the least at one k-point, among the states within 0.1 eV of the edge.", "The moments are held in their order, which a real crystal may have lost at 300 K. Another order, even of nearly the same energy, can halve or double a heavy mass.", "Values are capped at 50 mₑ. A heavier mass is only rough, and the interpolation's noise can make it far too light.", "These masses can depend strongly on the U, and with the same U two codes differed by a quarter in one of our tests. Real carriers in such a crystal may hop as small polarons, which are left out.", "Coordinates of k are in the reciprocal axes of the conventional cell.", "The remaining notes are on the crystal's structure and ground state.", "In our tests on oxides, the gap in r²SCAN with a U missed measured ones by 0.5 eV on average, and was about as often too wide as too narrow.", "r²SCAN+U can choose the wrong magnetic order, or give one to a crystal that really has none."], "caution": "Some of these results are doubtful; see the notes after them.", "values": {"electron_mass_mₑ": 4.4, "electron_masses_by_direction_mₑ": {"along c": 2.2, "along b": 4.5, "normal to the bc plane": "over 50"}, "electron_density_of_states_mass_mₑ": 6.2, "effective_density_of_conduction_states_at_300_K_per_cm3": 3.8e+20, "conduction_bottom_at": "zone-boundary point k = (0.5, 0.5, 0)", "distance_to_the_next_conduction_band_of_its_spin_eV": 0.19, "hole_mass_mₑ": 11, "hole_masses_by_direction_mₑ": {"at 6° from c": 7.4, "along b": 10, "at 6° from the normal to the bc plane": 33}, "hole_density_of_states_mass_mₑ": 10, "effective_density_of_valence_states_at_300_K_per_cm3": 8.1e+20, "valence_top_at": "near k = (0, 0.52, 0)", "distance_to_the_next_valence_band_of_its_spin_eV": 0.03}, "structure": {"cell": {"a": 16.96, "b": 5.032, "c": 7.075, "beta": 105.66}, "sites": [["Ti", "4a", 0, 0, 0], ["Ti", "8f", 0.2156, 0.0027, 0.076], ["V", "8f", 0.0749, 0.5004, 0.3953], ["O", "4e", 0, 0.8206, 0.25], ["O", "8f", 0.0442, 0.3402, 0.1261], ["O", "8f", 0.1082, 0.1436, 0.521], ["O", "8f", 0.1767, 0.33, 0.9332], ["O", "8f", 0.2263, 0.1734, 0.3209]], "relaxed_in": "r²SCAN+U (U = 1.4 eV on Ti and 1 eV on V)", "starting_structure": "a calculated one from the Open Quantum Materials Database"}, "ground_state": {"method": "r²SCAN+U", "program": "dft", "energy_above_hull_meV_per_atom": 14, "magnetic_order": "antiferromagnetic"}, "notes_on_the_results": {"notes": ["The conduction band comes within 0.02 eV of its bottom at a point near k = (0, 0.52, 0) too.", "Electrons, whose edge lies at the zone-boundary point k = (0.5, 0.5, 0): 2.22 mₑ along c, 4.46 along b and 140 normal to the bc plane, with a harmonic mean of 4.40. Their band comes within 0.02 eV of that edge at a point near k = (0, 0.52, 0), where the gap counts as direct. Their density-of-states mass, with all bands and valleys, is 6.16 mₑ. At the edge's own wavevector, the next band of its spin lies 0.42 eV higher. Among the states within 0.1 eV of the edge, that vertical distance falls to about 0.19 eV.", "HSE06 puts the valence top at zone-boundary point k = (0.5, 0.5, 0), so the holes' masses may differ from these.", "The gap of these bands, 1.17 eV, is well under HSE06's, 2.32, but HSE06 can overstate the gaps of such compounds, so either may be the nearer."], "on_the_method": {"known_error": "We have no test on magnets or on bands as narrow as its electrons' and holes', whose masses depend strongly on the functional and the U, and whose real carriers often hop as small polarons."}}, "run_times": {"this_property": ["r²SCAN+U single point with band energies, 6 runs (28 atoms, 144 k-points, spin-polarised): from 44 s (bands at 1 k-point) to 2.9 min (bands at 320 k-points) on 16 vCPUs (AMD EPYC), summing to 11 min.", "BoltzTraP2, band interpolation and Boltzmann transport (28 atoms, 14 bands, 386 irreducible k-points): 7 s on 4 vCPUs (AMD EPYC).", "Together these used 2.9 vCPU-hours."]}}